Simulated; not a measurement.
{"formula": "BaLa2Se4", "space_group": "I-42d", "property": "Bader charges", "method": {"name": "r²SCAN+rVV10, with Bader's analysis of the density", "program": "our DFT code", "known_error": "In our tests on over 100 crystals, our DFT code's and VASP's mean charges of an element differed by 0.01 e in the median, and by about 0.3 e at most, in perchlorates, where our DFT code's match a calculation with all the electrons."}, "notes": ["A Bader charge is not an oxidation state: in a salt it's usually smaller, and in an alloy it also counts how the atoms share the space.", "Our own script averages the atoms' charges, and gives any maximum of the density on a bond between two like atoms of a non-metal or metalloid to those atoms.", "The remaining notes are on the crystal's structure and ground state.", "The gap in r²SCAN+rVV10 is typically 20 to 30% too narrow, by our tests."], "structure": {"cell": {"a": 9.277, "c": 9.211}, "sites": [["Ba", "4a", 0, 0, 0], ["La", "8d", 0.373, 0.25, 0.125], ["Se", "16e", 0.0775, 0.1694, 0.3107]], "relaxed_in": "r²SCAN+rVV10", "starting_structure": "a calculated one from the Materials Project"}, "values": {"mean_charges_e": {"Ba": 1.39, "La": 1.84, "Se": -1.27}, "mean_basin_volumes_Å3": {"Ba": 24.9, "La": 22.1, "Se": 32.3}}, "ground_state": {"method": "r²SCAN+rVV10", "program": "our DFT code", "energy_above_hull_meV_per_atom": 0, "magnetic_order": "none"}, "run_times": {"this_property": ["Our DFT code, r²SCAN+rVV10 single point with Bader charges (14 atoms, 5×5×5 k-mesh): 57 s on 4 vCPUs (AMD EPYC)."]}}